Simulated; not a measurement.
{"formula": "CdIn4As4Se", "space_group": "R3m", "property": "point defect", "of": {"defect": "In vacancy", "site": ["In", "3a", 0, 0, 0.5978]}, "method": {"name": "r²SCAN+rVV10 supercell at one k-point, searched from several starting structures in PBEsol, corrected for its size, and set against HSE06's band edges", "program": "VASP 6.6.1, with our DFT code for the band edges and the permittivity, and pydefect 0.10.1 for the correction", "known_error": "This sort of defect wasn't checked systematically, but donors' levels deeper than 0.1 eV were 0.4 eV from measured ones on average, and anion vacancies' 0.6 eV, and localised holes were up to 0.8 eV too deep; formation energies were 0.5 eV off for Schottky and Frenkel pairs, nearly all in halides, and a like calculation of neutral oxygen vacancies was 0.8 eV off."}, "notes": ["At a charge of −1 or above, the vacancy's holes can bond the anions around it in many ways. So further starting structures brought those anions together, or moved one towards the empty site. The most promising new structures, if any, were also relaxed in r²SCAN+rVV10, and count where it finds them clearly lower. A still lower one isn't ruled out."], "caution": "Some of these results are doubtful; see the notes after them.", "values": {"host_band_gap_eV": 0.43, "stable_charges": [-1, -2], "further_charges_may_be_stable": true, "transition_levels": [{"charges": "-1/-2", "above_valence_band_eV": null, "below_conduction_band_eV": null}], "formation_energy_with_fermi_level_at_valence_band_top_eV": {"-1": null, "-2": 2.95, "-3": 3.62}, "formation_energy_with_fermi_level_in_mid_gap_eV": 2.51, "growth_for_these_energies": {"favours_the_defect": "most", "chemical_potentials_from_elements_at_0_K_eV": {"In": -0.72}, "in_equilibrium_with": ["the phases into which the crystal would decompose, in its place", "elemental As", "solid InAs from the Materials Project"]}, "opposite_growth": {"chemical_potentials_from_elements_at_0_K_eV": {"In": 0.0}, "in_equilibrium_with": ["the phases into which the crystal would decompose, in its place", "elemental In"], "adds_to_formation_energy_eV": 0.72}, "unpaired_electrons": {"-2": 1}}, "structure": {"cell": {"a": 4.299, "c": 52.852}, "sites": [["Cd", "3a", 0, 0, 0], ["In", "3a", 0, 0, 0.1983], ["In", "3a", 0, 0, 0.3986], ["In", "3a", 0, 0, 0.5978], ["In", "3a", 0, 0, 0.7984], ["As", "3a", 0, 0, 0.049], ["As", "3a", 0, 0, 0.2484], ["As", "3a", 0, 0, 0.4488], ["As", "3a", 0, 0, 0.8486], ["Se", "3a", 0, 0, 0.6474]], "relaxed_in": "r²SCAN+rVV10", "starting_structure": "a calculated one, made by putting other elements into a structure from the Materials Project or the Crystallography Open Database and relaxing it with the learned potential PET-OMat"}, "ground_state": {"method": "r²SCAN+rVV10", "program": "our DFT code", "energy_above_hull_meV_per_atom": 8, "magnetic_order": "none"}, "notes_on_the_results": {"notes": ["Charges from +1 to −3 were calculated, in a supercell of 70 atoms whose images lie 11.4 Å apart. There, at one mean-value k-point, away from Γ, VASP relaxed 24 defect structures with PBEsol, and then, with r²SCAN+rVV10, the best at each charge that the defect held. A relaxation stops, often at its first step in the second functional, once it is predicted to gain under 4 meV more in the first or 8 meV in the second, and that gain is counted. One that runs out of steps may have up to 50 meV left. The size correction (after Kumagai and Oba) uses a static permittivity of 12.9 to 13.0 by axis, from our DFT code's perturbation theory with r²SCAN. That functional gives this crystal a direct gap of only 0.16 eV, so the permittivity is a rough one, from a coarse k-mesh that avoids the points of high symmetry. Of three sites it is on the one that is lowest at a charge of −3, by 0.28 and 1.19 eV in PBEsol. Its other charges were started only there, and on another site its levels may differ. Of the four sites that In has, only three were calculated.", "Aligned by the mean electrostatic potential, HSE06's valence-band top lies 0.14 eV below r²SCAN+rVV10's, and its conduction-band bottom 0.16 eV above r²SCAN+rVV10's, whose gap is 0.13 eV with the supercell's settings. Unless it is said below, a deep level stays put while those edges move, so its depth changes by that edge's shift.", "The level (−1/−2) isn't given: a further hole may well be held like the one before it, but this method can't show how deeply.", "At a charge of −3, its 3 nearest As (at first 2.62 Å away) move about 0.45 Å inwards, and its nearest Se (at first 2.62 Å away) moves about 0.3 Å inwards. At a charge of +1, one As atom nearby moves 2.5 Å, into the empty site, and then has 1 Se at 2.47 Å and 2 As at 2.49 to 2.52 Å. At a charge of −2 the defect has the localised hole. 32% of its orbital is on one As, with 23% in all on three more As, up to 4.4 Å away. The first As's 3 bonds to In, of 2.63 Å, change by between −0.01 and +0.01 Å. The As moves 0.27 Å relative to those neighbours.", "These energies put the crystal 8 meV per atom above its competing phases of other formulas, which is within the functional's error, so it is taken as level with them, which narrows the chemical potentials' range or fixes them.", "These further numbers aren't settled. States at a charge of 0 and −1 aren't counted, since this method can't put a further, loosely held hole on the same footing as the trapped first one. If they are counted, then by r²SCAN+rVV10's own states, at +1, 0, −1, −2 and −3, without the trapped one, the metastable (−1/−2) lies 0.02 eV above the valence-band top, the metastable (0/−1) lies 0.17 eV above the valence-band top and (+1/−2) lies 0.20 eV above the valence-band top. A carrier in a wide orbital is counted from its band edge there, and moves with it from r²SCAN to HSE06. The energy of so spread a hole depends on the cell. At its one k-point, the perfect crystal's highest filled level lies 0.19 eV below the valence-band top.", "Whether a charge more positive than −1 is stable isn't known, since that turns on an energy that this method can't give.", "These numbers aren't settled, and are only for information. With the Fermi level at the valence-band top, the formation energy came out at 2.60 eV at a charge of +1 and 2.79 eV or less at −1. A bound isn't a run's energy, but that of the next charge with a weakly bound carrier added.", "At a charge of +1 it has in effect become As on In's site beside a vacancy of As. No barrier to that change was calculated, so a plain vacancy may persist, with other levels. Only the nearest neighbours are listed, so longer bonds may be left out.", "The remaining notes are on the crystal's structure and ground state.", "In r²SCAN+rVV10, a gap as narrow as this crystal's is often half the real one, or less."]}, "run_times": {"this_property": ["Our DFT code, r²SCAN single point, 2 runs (10 atoms): 9 s (49 k-points) and 22 s (169 k-points) on 4 vCPUs (AMD EPYC).", "Our DFT code, r²SCAN single point with band energies, 3 runs (10 atoms, 100 k-points): from 14 s (bands at 8 k-points) to 24 s (bands at 55 k-points) on 4 vCPUs (AMD EPYC), summing to 55 s.", "Our DFT code, HSE06 single point (10 atoms, 64 k-points): 96 s on 16 vCPUs (Intel Xeon).", "Our DFT code, HSE06 single point with band energies (10 atoms, 64 k-points, bands at 3 k-points): 1.9 min on 16 vCPUs (Intel Xeon 6975P-C).", "Our DFT code, r²SCAN single point with band energies (10 atoms, 100 k-points, bands at 4 k-points): 31 s on 4 vCPUs (Intel Xeon Platinum 8124M).", "Our DFT code, r²SCAN DFPT permittivity and Born charges with their ground state (10 atoms, 25 k-points): 6.9 min on 4 vCPUs (AMD EPYC).", "Our DFT code, r²SCAN DFPT Γ-point phonons with their ground state (10 atoms, 25 k-points): 43 min on 4 vCPUs (Intel Xeon Platinum 8488C).", "pydefect, finite-size charge corrections, 35 runs: 2 to 6 s each on 4 vCPUs, summing to 97 s.", "Its runs, timed or not, include those on the perfect crystal, and any on an element, but not those behind its hull of competing phases."]}}